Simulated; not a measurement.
{"formula": "CaFe6Ge6", "space_group": "Immm", "property": "relaxed structure and formation energy", "method": {"name": "r²SCAN", "program": "dft", "known_error": "On magnetic metals in our tests, it missed measured formation enthalpies by 0.08 eV per atom and volumes by 2% on average. Its competing phases and elements may have used any of our builds. Put on one zero, their energies agreed within 0.13 meV per atom in nine of ten, but about one magnetic run in fifty ended in another state."}, "notes": ["A learned potential took the relaxation's first steps, and DFT finished it. No distortion of lower symmetry was looked for, except any that an order of spins or orbitals brings, so the crystal may be unstable against one.", "The hull is built from a list of measured and predicted phases of these elements, in the same method. Most of those were relaxed by a learned potential and then loosely by DFT, which in a few left the potential's cell as it was.", "In our tests the cohesive energies of 22 transition metals missed by 0.4 eV per atom on average, and a compound carries its elements' errors in proportion.", "The states at the Fermi level are averaged over about 0.1 eV.", "A label such as Fe1 counts that element's sites, in the structure's order.", "The formation energy is relative to fcc Ca, ferromagnetic bcc Fe and diamond Ge.", "r²SCAN puts the magnetic metals Cr, Fe and Co too low in energy beside many of their compounds, so one that has been made can seem unstable, most of all where that element is among its competing phases. In our tests, the formation energies of CoSb, Co₂P, Zr₂Co, HfCo₂, FeGe, FeSi and Cr₃Si lay about 0.1 to 0.2 eV per atom above measured ones, but those of Pt's alloys with Cr or Fe (CrPt₃, FePt, FePt₃ and Fe₃Pt) lay about as far below.", "r²SCAN can give a metal moments that are too large, or that the real one lacks, and can choose the wrong order."], "values": {"formation_energy_eV_per_atom": -0.151, "energy_above_hull_meV_per_atom": 25, "cohesive_energy_eV_per_atom": 4.25, "band_gap_eV": 0.0, "states_at_fermi_level_per_eV_per_atom": 0.23, "unenhanced_sommerfeld_coefficient_mJ_per_K2_per_mol_of_atoms": 0.55, "density_g_per_cm3": 7.28, "volume_Å3_per_atom": 14.24, "magnetic_order": "antiferromagnetic", "kind_of_order_is_decided_in_this_method": true, "net_moment_μB_per_formula_unit": 0.0, "dimensions_of_bonding": 3, "is_polar": false, "nearest_neighbours_Å": {"Fe–Ge": 2.49, "Ge–Ge": 2.5, "Ca–Ge": 2.83}, "neighbours": {"Ca": "8 Ge (2 at 2.83, 4 at 2.95 and 2 at 2.96 Å) and 12 Fe (8 at 3.27 and 4 at 3.29 Å)", "Fe1": "6 Ge (2 at 2.49, 2 at 2.54 and 2 at 2.67 Å), 4 Fe at 2.56 Å and 2 Ca at 3.29 Å", "Fe2": "6 Ge (4 at 2.52 and 2 at 2.67 Å), 4 Fe at 2.56 Å and 2 Ca at 3.27 Å", "Ge1": "1 Ge at 2.50 Å, 6 Fe at 2.67 Å and 1 Ca at 2.83 Å", "Ge2": "6 Fe (2 at 2.49 and 4 at 2.52 Å), 3 Ge (1 at 2.93 and 2 at 2.96 Å) and 1 Ca at 2.96 Å", "Ge3": "6 Fe (4 at 2.52 and 2 at 2.54 Å), 3 Ge (1 at 2.94 and 2 at 2.96 Å) and 2 Ca at 2.95 Å"}, "lowest_mixture_of_other_formulas": [{"formula": "Fe3Ge", "space_group": "Pm-3m", "share_of_atoms": 0.615, "formation_energy_eV_per_atom": -0.075, "structure_is_from": "the Materials Project"}, {"formula": "CaGe2", "space_group": "R-3m", "share_of_atoms": 0.231, "formation_energy_eV_per_atom": -0.56, "structure_is_from": "the Materials Project"}, {"formula": "Ge", "share_of_atoms": 0.154}], "energy_above_that_mixture_meV_per_atom": 25}, "structure": {"cell": {"a": 5.121, "b": 8.17, "c": 8.846}, "sites": [["Ca", "2a", 0, 0, 0], ["Fe", "4h", 0, 0.2473, 0.5], ["Fe", "8k", 0.25, 0.25, 0.25], ["Ge", "4g", 0, 0.3468, 0], ["Ge", "4i", 0, 0, 0.3345], ["Ge", "4j", 0.5, 0, 0.1663]], "relaxed_in": "r²SCAN", "before_relaxation": {"source": "a calculated one from the Alexandria database", "space_group": "Immm", "cell": {"a": 5.099, "b": 8.163, "c": 8.817}, "sites": [["Ca", "2a", 0, 0, 0], ["Fe", "4h", 0, 0.2482, 0.5], ["Fe", "8k", 0.25, 0.25, 0.25], ["Ge", "4g", 0, 0.3463, 0], ["Ge", "4i", 0, 0, 0.3363], ["Ge", "4j", 0.5, 0, 0.1693]]}}, "notes_on_the_results": {"notes": ["Another structure of this formula, one built by analogy with a form of MgFe₆Ge₆, in space group P6/mmm, lies 2 meV per atom above the crystal, which counts as a tie, and has nearly the same volume."]}, "run_times": {"relaxation_and_ground_state": ["The learned potential PET-OMat, first guess at the structure, which DFT may not use (13 atoms): 9 s on 4 vCPUs (AMD EPYC).", "r²SCAN single point, 5 runs (13 atoms): from 19 s (48 k-points, spin-polarised) to 55 s (180 k-points, spin-polarised, light settings) on 4 vCPUs (Intel Xeon), summing to 3.1 min.", "r²SCAN single point, 17 runs (spin-polarised): from 9 s to 38 s (both of those: 13 atoms, 180 k-points, light settings) on 16 vCPUs, summing to 5.7 min.", "r²SCAN relaxation, 4 runs (spin-polarised): from 30 s (13 atoms, 256 k-points, 5 steps) to 1.8 min (26 atoms, 108 k-points, 8 steps) on 16 vCPUs, summing to 3.6 min.", "r²SCAN single point with band energies (26 atoms, 250 k-points, bands at 142 k-points, spin-polarised): 3.1 min on 16 vCPUs (Intel Xeon).", "Together these used 3.5 vCPU-hours."]}}